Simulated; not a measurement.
{"formula": "KGaSnS4", "space_group": "P-1", "property": "Mössbauer parameters", "of": {"nucleus": "119Sn"}, "method": {"name": "r²SCAN+rVV10", "program": "dft", "known_error": "In our tests its isomer shifts missed 27 measured ones by 0.12 mm/s on average, and its splittings were typically a quarter off, and too large for tin(II)."}, "notes": ["The parameters are for atoms at rest. Velocities are for the γ ray of 23.87 keV. The splitting has the sign of eQVzz, for the excited level's tabulated quadrupole moment Q of −132 mb (Stone, IAEA, INDC(NDS)-0833, 2021). A site's number counts its element's sites in the structure's order.", "The isomer shift is against CaSnO₃ or SnO₂, from the density at the nucleus by a straight line that is fitted to the measured shifts of 27 sites. How well it ranks similar crystals hasn't been tested.", "Spin–orbit coupling is left out, which can move the gradients at and beside Sn. In our tests it moved some heavy elements' by next to nothing, and Bi's in Bi₂Se₃ by over half.", "The remaining notes are on the crystal's structure and ground state.", "The gap in r²SCAN+rVV10 is typically 20 to 30% too narrow, by our tests."], "values": {"sites": {"Sn1": {"isomer_shift_mm_per_s": 1.36, "quadrupole_splitting_mm_per_s": -1.16, "Vzz_1e21_V_per_m2": 13.5, "asymmetry": 0.47, "Vzz_axis": "at 87° to its shortest bond (to S)"}, "Sn2": {"isomer_shift_mm_per_s": 1.35, "quadrupole_splitting_mm_per_s": -0.77, "Vzz_1e21_V_per_m2": 9.13, "asymmetry": 0.32, "Vzz_axis": "at 87° to its shortest bond (to S)"}}, "mean_isomer_shift_mm_per_s": 1.36}, "structure": {"cell": {"a": 7.075, "b": 7.9, "c": 14.989, "alpha": 84.35, "beta": 88.48, "gamma": 65.06}, "sites": [["K", "2i", 0.0792, 0.2853, 0.1424], ["K", "2i", 0.3378, 0.3207, 0.4835], ["Ga", "2i", 0.0085, 0.7345, 0.2372], ["Ga", "2i", 0.485, 0.2473, 0.7354], ["Sn", "2i", 0.0719, 0.996, 0.3914], ["Sn", "2i", 0.3596, 0.6724, 0.0604], ["S", "2i", 0.0011, 0.7363, 0.083], ["S", "2i", 0.1064, 0.752, 0.5108], ["S", "2i", 0.1451, 0.958, 0.7338], ["S", "2i", 0.152, 0.4372, 0.6969], ["S", "2i", 0.3348, 0.5781, 0.2973], ["S", "2i", 0.3979, 0.0049, 0.3532], ["S", "2i", 0.4243, 0.6609, 0.9004], ["S", "2i", 0.4682, 0.8865, 0.1203]], "relaxed_in": "r²SCAN+rVV10", "starting_structure": "a calculated one from the Open Quantum Materials Database"}, "ground_state": {"method": "r²SCAN+rVV10", "program": "dft", "energy_above_hull_meV_per_atom": 31, "magnetic_order": "none"}, "notes_on_the_results": {"notes": ["By Löwdin's projections, Sn1's valence shell holds 1.16 s and 1.96 p electrons, of which the p orbital along the axis of Vzz holds 0.60 electrons, and the two across it 0.68 each on average; Sn2's valence shell holds 1.16 s and 1.94 p electrons, of which the p orbital along the axis of Vzz holds 0.61 electrons, and the two across it 0.66 each on average. These counts move charge from anions to cations, so they compare only between sites with like neighbours, and to about 0.03 electron. In our tests an imbalance of under 0.2 electron followed the gradient poorly. In a few test crystals an s electron was worth about +3.6 mm/s of shift, and a p electron −0.4."]}, "run_times": {"this_property": ["r²SCAN+rVV10 single point with electric field gradients (28 atoms, 60 k-points): 13 s on 16 vCPUs (AMD EPYC).", "r²SCAN+rVV10 single point (28 atoms, 60 k-points): 84 s on 16 vCPUs (Intel Xeon).", "Together these used 26 vCPU-minutes."]}}